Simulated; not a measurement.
{"formula": "Y6IrCu5", "space_group": "Cmmm", "property": "relaxed structure and formation energy", "method": {"name": "r²SCAN", "program": "dft", "known_error": "On alloys and other crystals with few anions or none in our tests, it missed measured formation enthalpies by 0.05 eV per atom and volumes by 1.5% on average. Its competing phases and elements may have used any of our builds. Put on one zero, their energies agreed within 0.13 meV per atom in nine of ten, but about one magnetic run in fifty ended in another state."}, "notes": ["A learned potential took the relaxation's first steps, and DFT finished it. No distortion of lower symmetry was looked for, except any that an order of spins or orbitals brings, so the crystal may be unstable against one.", "The values with spin–orbit coupling rest on a further run, with no atom moved. All the others leave it out.", "The hull is built from a list of measured and predicted phases of these elements, in the same method. Most of those were relaxed by a learned potential and then loosely by DFT, which in a few left the potential's cell as it was.", "In our tests the cohesive energies of 22 transition metals missed by 0.4 eV per atom on average, and a compound carries its elements' errors in proportion.", "The states at the Fermi level are averaged over about 0.1 eV.", "A label such as Y1 counts that element's sites, in the structure's order.", "The formation energy is relative to hcp Y (ferromagnetic in r²SCAN, unlike the real metal; the moments lower that metal by about 40 meV per Y atom), fcc Ir and fcc Cu.", "Our list of phases has no other structure of this formula, so none was compared."], "values": {"formation_energy_eV_per_atom": -0.353, "energy_above_hull_meV_per_atom": 21, "cohesive_energy_eV_per_atom": 4.63, "band_gap_eV": 0.0, "states_at_fermi_level_per_eV_per_atom": 0.64, "unenhanced_sommerfeld_coefficient_mJ_per_K2_per_mol_of_atoms": 1.51, "density_g_per_cm3": 7.0, "volume_Å3_per_atom": 20.63, "magnetic_order": "none", "formation_energy_with_spin_orbit_eV_per_atom": -0.349, "band_gap_with_spin_orbit_eV": 0.0, "states_at_fermi_level_with_spin_orbit_per_eV_per_atom": 0.63, "dimensions_of_bonding": 3, "is_polar": false, "nearest_neighbours_Å": {"Y–Ir": 2.96, "Y–Cu": 2.97}, "neighbours": {"Y1": "2 Ir at 2.97 Å, 6 Cu (2 at 2.98, 2 at 3.01 and 2 at 3.02 Å) and 6 Y (1 at 3.38, 4 at 3.43 and 1 at 3.53 Å)", "Y2": "1 Ir at 2.96 Å, 7 Cu at 2.97 to 3.07 Å and 6 Y (3 at 3.43, 1 at 3.49 and 2 at 3.51 Å)", "Ir": "8 Y (4 at 2.96 and 4 at 2.97 Å) and 6 Cu (2 at 3.46 and 4 at 3.50 Å)", "Cu1": "8 Y (4 at 2.97 and 4 at 3.01 Å), 4 Cu at 3.42 Å and 2 Ir at 3.46 Å", "Cu2": "8 Y (2 at 2.97, 4 at 2.98 and 2 at 3.02 Å), 4 Cu (2 at 3.37 and 2 at 3.46 Å) and 2 Ir at 3.50 Å", "Cu3": "8 Y (2 at 2.98, 4 at 3.00 and 2 at 3.07 Å) and 6 Cu (2 at 3.42, 2 at 3.46 and 2 at 3.52 Å)"}, "lowest_mixture_of_other_formulas": [{"formula": "YCu", "space_group": "Pnma", "share_of_atoms": 0.667, "formation_energy_eV_per_atom": -0.242, "structure_is_from": "the Materials Project"}, {"formula": "Y2IrCu", "space_group": "P2_1/m", "share_of_atoms": 0.333, "formation_energy_eV_per_atom": -0.636, "structure_is_from": "Alexandria"}], "energy_above_that_mixture_meV_per_atom": 21}, "structure": {"cell": {"a": 4.88, "b": 14.674, "c": 6.914}, "sites": [["Y", "4k", 0, 0, 0.2445], ["Y", "8n", 0, 0.3357, 0.2479], ["Ir", "2b", 0.5, 0, 0], ["Cu", "2c", 0.5, 0, 0.5], ["Cu", "4i", 0, 0.1706, 0], ["Cu", "4j", 0, 0.1635, 0.5]], "relaxed_in": "r²SCAN", "before_relaxation": {"source": "a calculated one from the Alexandria database", "space_group": "Cmmm", "cell": {"a": 4.904, "b": 14.771, "c": 6.967}, "sites": [["Y", "4k", 0, 0, 0.2439], ["Y", "8n", 0, 0.3362, 0.2479], ["Ir", "2b", 0.5, 0, 0], ["Cu", "2c", 0.5, 0, 0.5], ["Cu", "4i", 0, 0.1723, 0], ["Cu", "4j", 0, 0.164, 0.5]]}}, "notes_on_the_results": {"notes": ["The relaxed crystal is itself among the listed phases, one from Alexandria.", "No lower state came from starting with parallel or opposed spins."]}, "run_times": {"relaxation_and_ground_state": ["The learned potential PET-MAD, first guess at the structure, which DFT may not use (12 atoms): 10 s on 4 vCPUs (Intel Xeon).", "r²SCAN single point, 9 runs (12 atoms): from 16 s (144 k-points, light settings) to 40 s (144 k-points, spin-polarised, light settings) on 4 vCPUs (AMD EPYC), summing to 3.8 min.", "r²SCAN single point, 3 runs: from 9 s (12 atoms, 360 k-points) to 19 s (24 atoms, 80 k-points, spin-polarised, light settings) on 16 vCPUs (AMD EPYC), summing to 45 s.", "r²SCAN relaxation, 2 runs (12 atoms, 4 steps): 14 s (160 k-points) and 31 s (360 k-points) on 16 vCPUs (Intel Xeon).", "r²SCAN single point with band energies (12 atoms, 200 k-points, bands at 190 k-points): 27 s on 16 vCPUs (AMD EPYC).", "r²SCAN single point with density of states (12 atoms, 72 k-points, 576-point k-mesh for the density of states): 13 s on 16 vCPUs (AMD EPYC).", "r²SCAN+SOC single point with density of states (12 atoms, 72 k-points, 576-point k-mesh for the density of states): 38 s on 16 vCPUs (Intel Xeon).", "Together these used 60 vCPU-minutes."]}}